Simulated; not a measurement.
{"formula": "TiTaNi6", "space_group": "P-6m2", "property": "optical response and colour of a metal", "method": {"name": "r²SCAN", "program": "dft", "known_error": "In our tests on 21 metals, its reflectance near 633 nm missed the measured one by 4 percentage points in the median, but by 19 to 28 in copper, TiN and AuAl₂, and in an earlier test by 38 in VN."}, "notes": ["The spectrum is that of independent particles, without local fields or spin–orbit coupling. The free electrons' damping isn't calculated, but taken as 0.1 eV. The transitions between bands are smeared by 0.1 eV, and their lifetimes, which would smooth peaks and dips, are left out.", "A reflectance is a flat surface's at normal incidence, and the colour is that of its mirror reflection in daylight. They and ε are means over polarisations. The film is free-standing and has that mean ε, and the sunlight is AM1.5G. The sphere is far smaller than the wavelength, and a value for a range is a mean over photon energy. The dip is the lowest clear local minimum from 390 to 750 nm, and its place is only rough.", "The lowest plasmon is taken as the first energy at which ε₁ rises through zero with an ε₂ under 2, or under 5 if that zero is sharp. The strongest peak of energy loss can lie far higher. Over 8 eV ε₁ often grazes zero, so the plasmon can be many eV wide, and another zero could have counted. Its energy hasn't been tested against measurement."], "structure": {"cell": {"a": 5.077, "c": 4.194}, "sites": [["Ti", "1a", 0, 0, 0], ["Ta", "1d", "1/3", "2/3", 0.5], ["Ni", "3j", 0.5053, 0.4947, 0], ["Ni", "3k", 0.8296, 0.1704, 0.5]], "relaxed_in": "r²SCAN", "starting_structure": "a calculated one from the Materials Project"}, "values": {"unscreened_plasma_energy_of_free_electrons_eV": 3.04, "least_unscreened_plasma_energy_over_polarisations_eV": 2.45, "polarisation_of_plasmon_and_onset": "along c", "lowest_plasmon_eV": 15.72, "interband_onset_eV": null, "reflectance_percent": {"450 nm": 64, "550 nm": 64, "633 nm": 61, "650 nm": 60}, "permittivity_at_633_nm": {"ε1": 15, "ε2": 41}, "dip_in_reflectance": {"wavelength_nm": 700, "reflectance_percent": 58}, "interband_ε2": {"0.5 eV": 14, "0.75 eV": 24, "1 eV": 24, "1.25 eV": 40, "1.5 eV": 46, "2 eV": 41, "3 eV": 24, "5 eV": 9.5}, "colour_CIELAB": {"L*": 83, "a*": -1, "b*": -1, "C*": 1}, "sunlight_absorbed_by_an_opaque_piece_percent": 39, "daylight_through_a_10_nm_film_percent": 9, "width_of_hyperbolic_range_eV": 0.16, "absorption_of_a_small_sphere_in_water_um2_per_um3": {"400 to 700 nm": 7.6, "700 to 1350 nm": 2.3}, "mean_interband_ε2_from_800_to_2500_nm": 31}, "ground_state": {"method": "r²SCAN", "program": "dft", "energy_above_hull_meV_per_atom": 11, "magnetic_order": "none"}, "notes_on_the_results": {"notes": ["The free electrons' plasma energy is 3.04 eV (2.4 across c and 4.0 along c). The plasmon is given for light polarised along c, where the crystal conducts best. That polarisation's ε₁ first rises through zero at 0.64 eV, but with an ε₂ of 11 that is too damped to count as a plasmon. The lowest zero that is sharp, or has little loss, is the plasmon at 15.72 eV.", "Up to 8 eV, the mean ε₂ of the transitions between bands has local peaks of 49 at 1.4 eV and 44 at 2.2 eV. For light polarised along c, the ε₂ of the transitions between bands is already over 1 at 0.3 eV, the lowest energy that is looked at, so no onset is given. A clear window, in which it stays under 1 just above the plasmon, is looked for only where the plasmon lies under 5 eV.", "The absorption of a small sphere of it in water has no strong, clear peak between 0.5 and 5 eV, but rises to 55 μm² per μm³ by 5 eV. The sphere's plasmon needs ε₁ near −3.5 and a small ε₂.", "From 0.41 eV to 0.57 eV the crystal is hyperbolic: ε₁ is negative for one polarisation and positive for another, and in both larger in size than ε₂. The loss matters least at 0.50 eV, where ε is 36 + 22i across c and −33 + 18i along c. Its lower end is set by the positive ε₁, and just beyond it ε is 19 + 20i across c. Its upper end is set by the negative ε₁, and just beyond it ε is −12 + 12i along c."]}, "run_times": {"this_property": ["r²SCAN single point with independent-particle optics (8 atoms, 891 k-points, 139 bands, k·p interpolation between the k-points): 2.3 min on 4 vCPUs (AMD EPYC)."]}}